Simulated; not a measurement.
{"formula": "Sc6IrGa5", "space_group": "Cmmm", "property": "electric field gradients and quadrupole couplings", "method": {"name": "r²SCAN", "program": "dft", "known_error": "These runs use's own PAW data, which differ from the ground state's."}, "notes": ["The gradients are for atoms at rest. Vzz is the tensor's principal value of largest size. A coupling is the size of eQVzz/h, for the isotope's tabulated quadrupole moment Q (Stone, IAEA, INDC(NDS)-0833, 2021). A site's number counts its element's sites in the structure's order.", "Spin–orbit coupling is left out, which can move the gradients at and beside Ir. In our tests it moved some heavy elements' by next to nothing, and Bi's in Bi₂Se₃ by over half."], "caution": "Some of these results are doubtful; see the notes after them.", "structure": {"cell": {"a": 4.704, "b": 14.105, "c": 6.598}, "sites": [["Sc", "4k", 0, 0, 0.2481], ["Sc", "8n", 0, 0.3368, 0.2455], ["Ir", "2b", 0.5, 0, 0], ["Ga", "2c", 0.5, 0, 0.5], ["Ga", "4i", 0, 0.1658, 0], ["Ga", "4j", 0, 0.1706, 0.5]], "relaxed_in": "r²SCAN", "starting_structure": "a calculated one from the Alexandria database"}, "values": {"sites": {"Sc1": {"Vzz_1e21_V_per_m2": -2.44, "asymmetry": 0.32, "isotope": "45Sc", "quadrupole_coupling_size_MHz": 13.0, "highest_NQR_line_MHz": 2.75}, "Sc2": {"Vzz_1e21_V_per_m2": -1.97, "asymmetry": 0.04, "isotope": "45Sc", "quadrupole_coupling_size_MHz": 10.5, "highest_NQR_line_MHz": 2.24}, "Ir": {"Vzz_1e21_V_per_m2": 4.98, "asymmetry": 0.75, "Vzz_axis": "along b", "isotope": "191Ir", "quadrupole_coupling_size_MHz": 98.2, "highest_NQR_line_MHz": 53.5}, "Ga1": {"Vzz_1e21_V_per_m2": 1.98, "asymmetry": 0.05, "isotope": "69Ga", "quadrupole_coupling_size_MHz": 8.2, "highest_NQR_line_MHz": 4.1}, "Ga2": {"Vzz_1e21_V_per_m2": 0.4, "asymmetry": 0.61, "isotope": "69Ga", "quadrupole_coupling_size_MHz": 1.64, "highest_NQR_line_MHz": 0.87}, "Ga3": {"Vzz_1e21_V_per_m2": 0.1, "asymmetry": 0.19, "isotope": "69Ga", "quadrupole_coupling_size_MHz": 0.41, "highest_NQR_line_MHz": 0.206}}}, "ground_state": {"method": "r²SCAN", "program": "dft", "energy_above_hull_meV_per_atom": 35, "magnetic_order": "none"}, "notes_on_the_results": {"notes": ["At Ir, a coarser mesh of k-points changes the gradient by 7%.", "By Löwdin's projections in the DFT code, Ir's d orbitals hold 8.03 electrons, and dxy + dx²−y² − (dxz + dyz)/2 − dz² is 0.00, with z along the axis of Vzz. These counts move charge from anions to cations, so they compare only between sites with like neighbours, and to about 0.03 electron. A positive imbalance makes Vzz more positive, but uneven p orbitals, which aren't counted, often outweigh it.", "The gradient at Ir is less sure than the known error says.", "At Sc1, Sc2, Ga1, Ga2 and Ga3, a coarser mesh of k-points may change the gradient by up to a quarter, or by 0.04 × 10²¹ V/m² where it is small."]}, "run_times": {"this_property": ["r²SCAN single point with electric field gradients (12 atoms, 900 k-points): 2.5 min on 4 vCPUs (Intel Xeon).", "r²SCAN single point with electric field gradients on a coarser k-mesh as a check (12 atoms, 432 k-points): 41 s on 4 vCPUs (Intel Xeon).", "r²SCAN single point (12 atoms, 432 k-points): 21 s on 16 vCPUs (AMD EPYC).", "Together these used 18 vCPU-minutes."]}}